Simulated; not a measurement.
{"formula": "SrMgB2O5", "space_group": "P2_1/c", "property": "refractive index and optical absorption", "method": {"name": "r²SCAN by independent particles, moved to HSE06's gap, without excitons, local fields, phonons or spin–orbit coupling", "program": "dft", "known_error": "In our tests on 54 crystals with direct gaps over 1.2 eV, it missed the refractive index measured below the gap by 3% on average, while Abbe numbers were about a quarter too high, and absorption near the edge was often only half the measured."}, "notes": ["The onsets share the error of HSE06's gap. In our tests on 19 crystals other than halides to which it gave over 6 eV, HSE06 missed the measured gap, mostly an edge of absorption, by 0.65 eV on average, and was usually too narrow.", "The remaining notes are on the crystal's structure and ground state.", "The gap in r²SCAN is typically 20 to 30% too narrow, by our tests."], "values": {"refractive_index_at_long_wavelengths": 1.64, "electronic_permittivity": 2.7, "refractive_index_at_589_nm": 1.66, "refractive_index_at_589_nm_by_polarisation": {"along a": 1.62, "along b": 1.68, "perpendicular to the ab plane": 1.68}, "birefringence_at_long_wavelengths": 0.059, "birefringence_at_589_nm": 0.061, "abbe_number": 71, "onset_of_direct_absorption_at_1_per_μm_eV": 7.04, "onset_above_band_gap_eV": 0.42, "onset_of_direct_absorption_at_10_per_μm_eV": 8.21, "direct_absorption_at_589_nm_per_μm": 0, "efficiency_of_an_ideal_solar_cell_0.5_μm_thick_by_direct_absorption_percent": 0.0}, "structure": {"cell": {"a": 6.466, "b": 5.333, "c": 12.036, "beta": 102.59}, "sites": [["Sr", "4e", 0.1852, 0.1097, 0.1905], ["Mg", "4e", 0.347, 0.5857, 0.3945], ["B", "4e", 0.183, 0.0904, 0.4325], ["B", "4e", 0.3558, 0.6334, 0.1172], ["O", "4e", 0.1281, 0.1817, 0.8845], ["O", "4e", 0.1514, 0.6226, 0.8699], ["O", "4e", 0.2849, 0.082, 0.5493], ["O", "4e", 0.3774, 0.6036, 0.2303], ["O", "4e", 0.3978, 0.6493, 0.5666]], "relaxed_in": "r²SCAN", "starting_structure": "a calculated one from the Materials Project"}, "ground_state": {"method": "r²SCAN", "program": "dft", "energy_above_hull_meV_per_atom": 0, "magnetic_order": "none"}, "notes_on_the_results": {"notes": ["Every transition is moved up by 1.11 eV, which makes the least direct gap 6.64 eV, as in HSE06. That is also its band gap, to within 0.02 eV.", "The transition across r²SCAN's least direct gap, at Γ, is weak: its Kane energy 2|p|²/m is 0.06 eV, as a mean over polarisations. The first transition at that point whose mean Kane energy is 1 eV or more lies 0.63 eV higher.", "Direct absorption that is under 1 per μm, but can still matter in a thick piece, begins at the least direct gap of 6.64 eV.", "Some polarisation reaches 1 per μm at 6.88 eV, and at 7.62 eV all of them do, a spread of 0.74 eV. The first polarisation lies along b and the last at 14° from a, 90° apart.", "Up to 14 eV, the mean ε₂, smoothed, has peaks of 3.0 at 9.9 eV and 3.4 at 11.2 eV."]}, "run_times": {"this_property": ["HSE06 single point with band energies (36 atoms, 12 k-points, bands at 2 k-points): 29 s on 16 vCPUs (AMD EPYC).", "r²SCAN single point with independent-particle optics, 2 runs (36 atoms, 48 k-points): 15 s (1 k-point for the optics, 87 empty bands) and 3.8 min (120 empty bands) on 16 vCPUs (AMD EPYC).", "Together these used 73 vCPU-minutes."]}}